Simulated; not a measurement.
{"material": "Li(110) on Hf-ended SrHfO₃(010) (orthorhombic perovskite structure)", "family": "metal films on oxides and halides", "design": {"metal": "Li(110)", "substrate": "SrHfO3(010):Hf"}, "interface": "Li(110) on Hf-ended SrHfO₃(010) (orthorhombic perovskite structure)", "metal_structure": "bcc", "model": "A clean film on a clean face, at 0 K. It is strained to a common cell with at least six of its atoms to a layer, and never to a smaller one or a multiple of that, even where the two lattices match, so it usually meets the face at many different sites. The work of adhesion is the work to part them, or twice the metal's surface energy if that is less. The contact angle follows from it by the Young–Dupré equation.", "method": "r²SCAN+rVV10 with PAW at 450 eV, in the DFT code. The learned potential PET-MAD searched for the face's reconstruction and the film's placing, and DFT relaxed the lowest that it found, with the ceramic's lower half held and the film's outer layers rigid. There is no dipole correction. Each material's crystal and surface energy, and an insulator's band edges, were calculated once beforehand, and aren't among this design's timed runs.", "check_against_measurements": {"summary": "The work of adhesion was compared with published wetting, mostly read at second hand (Harding 1970, Ogino 1973, Li 1992, Gladkikh 2015, and others). Nearly all is of liquid drops, whose works were divided by 0.78, the median ratio of the liquids' measured tensions to the calculated surface energies. On 46 pairs, changes were 0.73 J/m² off, against 0.84 for predicting none, but changes of substrate alone were no better than predicting none, and Fe, Co and Ni on silica came out about 1 J/m² too low. So the least change is supported only for a change of metal. A single contact angle, fitted to all pairs, does better, at 0.60. Pairs that reacted in the laboratory were left out, though some are allowed here, such as Ti on MgO. The angle was not scored, and the height and the barrier are unchecked. Three pairs that were found later, on Y₂O₃ and BaTiO₃, were missed by 0.4 to 0.6 J/m², and leave those figures nearly as they are. Only 16 of the listed crystals were compared, so the rest are unchecked, as are films of Sb, Bi and compounds.", "properties": {"work of adhesion": {"bar": "missed, with an error in a change of 0.73 J/m² where at most 0.45 was allowed, and 73% of signs right where 80% were needed", "least_change_taken_as_resolved": "0.8 J/m²"}}, "failed": {"a work of adhesion's change between two substrates": "an error in a change of 0.68 J/m², against a bar of 0.45 and 0.60 for predicting no change"}}, "warnings": ["This face's ending names its highest atoms, or an ionic crystal's highest cation, which needn't make up its whole outer plane.", "A barrier below about 1 eV may be no barrier at all, since r²SCAN's Fermi level stops near its own conduction edge, which lies up to 0.8 eV below HSE06's."], "caution": "Some of these results are doubtful; see the notes after them.", "work_of_adhesion_J_per_m2": 1.1, "work_to_part_J_per_m2": 1.24, "work_to_part_before_sides_relax_J_per_m2": 1.88, "work_to_part_by_PET_MAD_J_per_m2": 0.99, "given_back_as_sides_relax_J_per_m2": {"film": 0.32, "ceramic": 0.32}, "contact_angle_degrees": 0, "metal_surface_energy_J_per_m2": 0.55, "ceramic_surface_energy_mean_of_both_faces_J_per_m2": 1.52, "first_layer_above_highest_ceramic_atom_angstrom": 1.69, "first_layer_to_nearest_ceramic_atom": {"Li–Sr": {"least_angstrom": 2.98, "mean_angstrom": 4.33, "film_atoms": 12, "film_atoms_near_the_least": 2, "near_means_within_angstrom": 0.35}, "Li–O": {"least_angstrom": 1.89, "mean_angstrom": 2.16, "film_atoms": 12, "film_atoms_near_the_least": 10, "near_means_within_angstrom": 0.35}, "Li–Hf": {"least_angstrom": 2.9, "mean_angstrom": 3.03, "film_atoms": 12, "film_atoms_near_the_least": 10, "near_means_within_angstrom": 0.35}}, "in_the_top_angstrom_of_a_cell_of_the_bare_face": "4 O and 2 Hf", "area_angstrom2": 99.8, "film_principal_strains": [0.0142, -0.0392], "angle_as_laid_between_film_shortest_in_plane_bond_and_face_shortest_repeat_degrees": 0.0, "k_mesh": [5, 2, 1], "electron_barrier_with_HSE06_edges_eV": 0.89, "ceramic_HSE06_gap_on_its_mesh_eV": 5.88, "barrier_range_over_the_middle_atoms_eV": 0.47, "barrier_definition": "The bulk's HSE06 conduction edge, lined up on the electrostatic potential at the slab's middle atoms, less the slab's r²SCAN+rVV10 Fermi level. The range is the span of those atoms' line-ups. That span is between single sites of a thin, relaxed slab, and isn't the mean's error. In 173 test designs the innermost atoms alone moved the mean by at most about 0.25 eV.", "bulk_HSE06_and_r2SCAN_edges_seconds_on_16_CPUs": 79, "crystals": ["SrHfO₃ is indexed in Pnma, with a = 5.781 Å, b = 8.139 Å, c = 5.754 Å, as DFT relaxed it. It started from the Materials Project's entry mp-3378, which PET-MAD relaxed first."], "structure_relaxed_by_PET_MAD": {"cell_angstrom": [[0.0, 5.781, 0.0], [-17.261, 0.0, 0.0], [0.0, 0.0, 26.562]], "elements": ["Sr", "Sr", "Sr", "Sr", "Sr", "Sr", "O", "O", "O", "O", "O", "O", "O", "O", "O", "O", "O", "O", "Hf", "Hf", "Hf", "Hf", "Hf", "Hf", "O", "O", "O", "O", "O", "O", "Sr", "Sr", "Sr", "Sr", "Sr", "Sr", "O", "O", "O", "O", "O", "O", "O", "O", "O", "O", "O", "O", "Hf", "Hf", "Hf", "Hf", "Hf", "Hf", "O", "O", "O", "O", "O", "O", "Li", "Li", "Li", "Li", "Li", "Li", "Li", "Li", "Li", "Li", "Li", "Li", "Li", "Li", "Li", "Li", "Li", "Li", "Li", "Li", "Li", "Li", "Li", "Li", "Li", "Li", "Li", "Li", "Li", "Li", "Li", "Li", "Li", "Li", "Li", "Li", "Li", "Li", "Li", "Li", "Li", "Li", "Li", "Li", "Li", "Li", "Li", "Li"], "positions_angstrom": [[-11.607, 5.559, 5.641], [-5.853, 5.559, 5.641], [-0.099, 5.559, 5.641], [-8.531, 2.668, 5.642], [-2.777, 2.668, 5.642], [-14.285, 2.668, 5.642], [-6.136, 3.041, 5.5], [-0.382, 3.041, 5.5], [-11.89, 3.041, 5.5], [-8.248, 0.15, 5.5], [-2.494, 0.15, 5.5], [-14.002, 0.15, 5.5], [-9.842, 4.096, 7.228], [-4.088, 4.096, 7.228], [-15.596, 4.096, 7.228], [-10.296, 1.206, 7.228], [-4.542, 1.206, 7.228], [-16.049, 1.206, 7.228], [-8.638, 5.756, 7.483], [-2.884, 5.756, 7.483], [-14.391, 5.756, 7.483], [-11.5, 2.865, 7.483], [-5.747, 2.865, 7.483], [-17.254, 2.865, 7.483], [-7.004, 4.524, 7.822], [-1.251, 4.524, 7.822], [-12.758, 4.524, 7.822], [-7.38, 1.633, 7.822], [-1.626, 1.633, 7.822], [-13.134, 1.633, 7.822], [-8.61, 3.035, 9.521], [-2.813, 3.021, 9.661], [-14.342, 3.027, 9.576], [-5.815, 0.132, 9.662], [-0.013, 0.142, 9.524], [-11.549, 0.135, 9.572], [-8.989, 5.663, 9.616], [-3.252, 5.785, 9.613], [-14.824, 5.696, 9.589], [-11.06, 2.796, 9.59], [-5.379, 2.889, 9.612], [-16.901, 2.76, 9.614], [-7.391, 1.663, 11.28], [-1.57, 1.585, 11.706], [-13.018, 1.527, 11.175], [-7.061, 4.479, 11.704], [-1.238, 4.549, 11.282], [-12.866, 4.419, 11.175], [-11.546, 2.924, 11.57], [-5.694, 2.88, 11.597], [-17.211, 2.931, 11.583], [-8.681, 0.05, 11.589], [-2.937, -0.01, 11.597], [-14.34, 0.033, 11.572], [-10.106, 1.428, 12.021], [-4.591, 1.178, 11.881], [-16.001, 1.272, 11.943], [-9.896, 4.181, 11.936], [-4.042, 4.069, 11.872], [-15.769, 4.297, 11.988], [-12.885, 4.293, 14.261], [-10.173, 4.42, 13.861], [-13.006, 1.4, 14.273], [-10.327, 1.384, 13.916], [-8.549, 2.803, 12.52], [-3.893, 3.935, 13.8], [-0.094, 5.685, 12.526], [-6.865, 4.768, 13.719], [-4.746, 1.042, 13.801], [-1.775, 1.884, 13.718], [-15.729, 1.488, 13.854], [-15.556, 4.212, 13.879], [-14.435, 5.582, 16.145], [-11.342, 5.771, 16.319], [-14.569, 2.699, 16.273], [-11.482, 2.867, 16.185], [-8.693, 3.653, 16.137], [-5.472, 5.333, 16.253], [-2.614, 5.559, 15.68], [-8.355, 0.673, 15.787], [-6.081, 2.576, 15.648], [-3.201, 2.55, 16.254], [-0.31, 3.602, 15.774], [0.009, 0.805, 16.128], [-12.994, 3.871, 18.606], [-10.118, 4.835, 18.606], [-12.994, 0.981, 18.606], [-10.118, 1.944, 18.606], [-7.241, 2.908, 18.606], [-4.364, 3.871, 18.606], [-1.487, 4.835, 18.606], [-7.241, 5.798, 18.606], [-4.364, 0.981, 18.606], [-1.487, 1.944, 18.606], [-15.871, 2.908, 18.606], [-15.871, 5.798, 18.606], [-14.433, 4.835, 21.062], [-11.556, 5.798, 21.062], [-14.433, 1.944, 21.062], [-11.556, 2.908, 21.062], [-8.679, 3.871, 21.062], [-5.802, 4.835, 21.062], [-2.926, 5.798, 21.062], [-8.679, 0.981, 21.062], [-5.802, 1.944, 21.062], [-2.926, 2.908, 21.062], [-0.049, 3.871, 21.062], [-0.049, 0.981, 21.062]]}, "structure_relaxed_by_DFT": {"cell_angstrom": [[0.0, 5.781, 0.0], [-17.261, 0.0, 0.0], [0.0, 0.0, 26.562]], "elements": ["Sr", "Sr", "Sr", "Sr", "Sr", "Sr", "O", "O", "O", "O", "O", "O", "O", "O", "O", "O", "O", "O", "Hf", "Hf", "Hf", "Hf", "Hf", "Hf", "O", "O", "O", "O", "O", "O", "Sr", "Sr", "Sr", "Sr", "Sr", "Sr", "O", "O", "O", "O", "O", "O", "O", "O", "O", "O", "O", "O", "Hf", "Hf", "Hf", "Hf", "Hf", "Hf", "O", "O", "O", "O", "O", "O", "Li", "Li", "Li", "Li", "Li", "Li", "Li", "Li", "Li", "Li", "Li", "Li", "Li", "Li", "Li", "Li", "Li", "Li", "Li", "Li", "Li", "Li", "Li", "Li", "Li", "Li", "Li", "Li", "Li", "Li", "Li", "Li", "Li", "Li", "Li", "Li", "Li", "Li", "Li", "Li", "Li", "Li", "Li", "Li", "Li", "Li", "Li", "Li"], "positions_angstrom": [[-11.607, 5.559, 5.641], [-5.853, 5.559, 5.641], [-0.099, 5.559, 5.641], [-8.531, 2.668, 5.642], [-2.777, 2.668, 5.642], [-14.285, 2.668, 5.642], [-6.136, 3.041, 5.5], [-0.382, 3.041, 5.5], [-11.89, 3.041, 5.5], [-8.248, 0.15, 5.5], [-2.494, 0.15, 5.5], [-14.002, 0.15, 5.5], [-9.842, 4.096, 7.228], [-4.088, 4.096, 7.228], [-15.596, 4.096, 7.228], [-10.296, 1.206, 7.228], [-4.542, 1.206, 7.228], [-16.049, 1.206, 7.228], [-8.638, 5.756, 7.483], [-2.884, 5.756, 7.483], [-14.391, 5.756, 7.483], [-11.5, 2.865, 7.483], [-5.747, 2.865, 7.483], [-17.254, 2.865, 7.483], [-7.004, 4.524, 7.822], [-1.251, 4.524, 7.822], [-12.758, 4.524, 7.822], [-7.38, 1.633, 7.822], [-1.626, 1.633, 7.822], [-13.134, 1.633, 7.822], [-8.608, 3.054, 9.513], [-2.827, 3.008, 9.645], [-14.359, 3.02, 9.57], [-5.804, 0.119, 9.644], [-0.021, 0.159, 9.514], [-11.53, 0.13, 9.571], [-8.986, 5.654, 9.6], [-3.27, 5.773, 9.596], [-14.837, 5.699, 9.562], [-11.054, 2.805, 9.563], [-5.36, 2.91, 9.598], [-16.9, 2.757, 9.597], [-7.381, 1.65, 11.216], [-1.569, 1.56, 11.627], [-13.015, 1.523, 11.144], [-7.07, 4.449, 11.645], [-1.242, 4.534, 11.224], [-12.876, 4.414, 11.135], [-11.556, 2.927, 11.548], [-5.7, 2.86, 11.596], [-17.227, 2.934, 11.583], [-8.658, 0.057, 11.588], [-2.926, -0.041, 11.594], [-14.334, 0.032, 11.547], [-10.109, 1.422, 11.929], [-4.59, 1.158, 11.807], [-15.997, 1.268, 11.856], [-9.908, 4.183, 11.851], [-4.036, 4.047, 11.846], [-15.768, 4.288, 11.914], [-12.855, 4.332, 14.264], [-10.164, 4.405, 13.776], [-13.023, 1.429, 14.273], [-10.345, 1.355, 13.811], [-8.562, 2.816, 12.482], [-3.922, 3.934, 13.745], [-0.07, 5.681, 12.493], [-6.888, 4.723, 13.684], [-4.738, 1.022, 13.708], [-1.784, 1.877, 13.645], [-15.743, 1.463, 13.785], [-15.516, 4.182, 13.787], [-14.492, 5.527, 16.109], [-11.34, 5.795, 16.306], [-14.551, 2.643, 16.28], [-11.442, 2.876, 16.122], [-8.668, 3.78, 16.108], [-5.489, 5.273, 16.23], [-2.629, 5.559, 15.602], [-8.399, 0.764, 15.675], [-6.058, 2.532, 15.573], [-3.196, 2.531, 16.236], [-0.264, 3.696, 15.65], [0.002, 0.929, 16.121], [-12.996, 3.872, 18.548], [-10.12, 4.836, 18.548], [-12.996, 0.982, 18.548], [-10.12, 1.946, 18.548], [-7.243, 2.909, 18.548], [-4.366, 3.872, 18.548], [-1.489, 4.836, 18.548], [-7.243, 5.8, 18.548], [-4.366, 0.982, 18.548], [-1.489, 1.946, 18.548], [-15.873, 2.909, 18.548], [-15.873, 5.8, 18.548], [-14.435, 4.836, 21.005], [-11.558, 5.8, 21.005], [-14.435, 1.946, 21.005], [-11.558, 2.909, 21.005], [-8.681, 3.872, 21.005], [-5.804, 4.836, 21.005], [-2.928, 5.8, 21.005], [-8.681, 0.982, 21.005], [-5.804, 1.946, 21.005], [-2.928, 2.909, 21.005], [-0.051, 3.872, 21.005], [-0.051, 0.982, 21.005]]}, "work_of_adhesion_is_capped": "The calculated work to part is larger than the metal's own work of cohesion, so the work of adhesion is the latter. The work to part is the interface's, and a margin of under about 0.1 J/m² doesn't settle which would break first.", "notes_on_the_results": {"warnings": ["The first layer's atoms have moved sideways against one another by 1.0 Å in rms, so that layer has turned or rearranged under the rest of the film, and the results are for that structure. In PET-MAD this placing takes 0.99 J/m² to part, against a median of 0.93 for all 16."]}, "run_times": ["search of a film's placings with PET-MAD (108 atoms): 117 s on 16 vCPUs (AMD EPYC).", "r²SCAN+rVV10 relaxation of a slab, 5 runs (48 to 108 atoms): 35 to 369 s each on 16 vCPUs (AMD EPYC).", "r²SCAN+rVV10 levels of a slab (108 atoms): 74 s on 16 vCPUs (AMD EPYC)."]}